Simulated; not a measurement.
{"material": "amorphous Ge₁₉Te₈₁", "family": "selector and phase-change alloys", "design": {"base": "Te", "second": "Ge", "second_percent": 19, "third": null, "third_percent": 0, "fourth": null, "fourth_percent": 0}, "nominal_atomic_percent": {"Ge": 19.0, "Te": 81.0}, "method": "One cell of this glass, which learned potentials quenched from the melt and DFT then relaxed. One cell's values scatter about the glass's. The melts were cooled under a load, which was chosen to bring six trial glasses near their measured densities. So fast a quench leaves more disorder than a real glass has, and the composition may really crystallise or unmix. VASP then calculated the cells in r²SCAN+rVV10 at one k-point, without spin. A cell counts as relaxed if no force is over 0.15 eV/Å. A learned potential proposes how the ions follow a strain or a field, and directions in which it slides are pinned. That can leave one cell's modulus a fifth too high. The moduli are Voigt's averages, an upper bound. Neighbours are counted within 0.4 Å of the sum of their covalent radii but not across four-membered rings, and their means are over the atoms. The mean bond length averages each kind of bond's median. The formation energy is from the elements' crystals and molecules, whose runs had their own cutoff and k-meshes, with no correction. The electrons' responses are plain r²SCAN's. The spectrum is of independent electrons on a finer mesh, with the empty bands raised by HSE06's shift. Tauc's line is fitted where α is 100,000 to 400,000 per cm. The index is at 1550 nm, from that spectrum alone. The index leaves out the defects' absorption, below the Tauc gap or under 0.25 eV in r²SCAN. A nearly gapless cell's index can be a fifth from the others'.", "check_against_measurements": {"summary": "Against measurements on chalcogenide films and glasses, this method's mean error, and its root-mean-square error in a change, were: density 3% low and 4% (32 cases, and 1 with no value); Young's modulus 14% low and 20% (32 cases); index 7% high and 11% (18 cases); dielectric constant κ 4% high and 24% (8 cases, and 2 with no value); Tauc gap 22% low and 29% (27 cases). Over amorphous materials of all sorts, they were 1% high and 2% for 50 bond lengths, and 1% high and 13% for 53 coordination numbers. Between like materials the Tauc gap did no better than predicting no change. There were too few cases to judge dielectric constant κ. No formation energy or thermal conductivity was compared.", "properties": {"density": {"bar": "met", "least_change_taken_as_resolved": "10%"}, "Young's modulus": {"bar": "missed, with an error in a change of 20%, against a bar of 13% and 44% for predicting no change", "least_change_taken_as_resolved": "22%"}, "refractive index": {"bar": "missed, with an error in a change of 11%, against a bar of 3.5% and 22% for predicting no change", "least_change_taken_as_resolved": "13%"}, "mean bond length": {"bar": "missed, with an error in a change of 2.7% among films, against a bar of 2% and 22% for predicting no change", "least_change_taken_as_resolved": "4%"}, "mean coordination number": {"bar": "missed, with an error in a change of 13% (15% among films), against a bar of 10% and 69% for predicting no change", "least_change_taken_as_resolved": "17%"}}, "failed": {"Tauc gap, between like materials": "an error in a change of 29%, against a bar of 9% and 24% for predicting no change"}}, "atoms_in_the_cell": {"Ge": 19, "Te": 81}, "density_g_per_cm3": 5.496, "youngs_modulus_gpa": 19.517, "mean_coordination": 2.54, "mean_bond_length_angstrom": 2.723, "formation_energy_ev_per_atom": 0.084, "bulk_modulus_gpa": 17.325, "shear_modulus_gpa": 7.437, "failures": [], "structure_from_the_learned_potential": {"cubic_cell_side_angstrom": 15.08, "positions_angstrom": {"Ge": [[13.02, 1.037, 4.844], [2.417, 10.769, 3.068], [3.604, 9.584, 9.222], [14.308, 11.062, 4.831], [14.945, 14.372, 7.546], [14.444, 1.981, 10.282], [14.748, 4.276, 6.458], [7.902, 14.753, 5.859], [12.911, 8.606, 10.849], [4.001, 3.193, 13.707], [2.65, 12.305, 14.763], [14.289, 11.782, 1.304], [14.637, 2.368, 1.017], [7.721, 6.871, 8.443], [1.738, 5.728, 9.593], [5.959, 12.591, 12.78], [10.922, 2.292, 11.82], [12.724, 4.404, 3.441], [5.5, 10.349, 4.818]], "Te": [[1.619, 6.156, 12.323], [10.471, 13.005, 0.516], [14.988, 8.414, 9.183], [3.439, 12.127, 12.279], [4.186, 8.384, 14.33], [11.677, 6.564, 0.789], [4.718, 4.532, 0.775], [5.572, 3.476, 5.505], [7.351, 0.593, 2.058], [13.475, 6.862, 6.46], [6.772, 11.847, 0.046], [0.463, 0.998, 5.629], [3.461, 11.734, 5.849], [2.824, 6.499, 0.746], [10.637, 3.154, 9.411], [13.444, 13.565, 14.667], [8.783, 5.723, 10.634], [0.091, 13.055, 3.383], [2.675, 9.174, 6.796], [3.213, 4.498, 4.368], [7.177, 11.188, 10.978], [0.18, 3.972, 3.103], [12.457, 6.287, 11.982], [1.179, 10.248, 0.389], [6.601, 9.242, 6.965], [5.33, 0.217, 9.457], [14.06, 6.65, 14.176], [13.408, 2.329, 12.662], [13.549, 10.248, 12.754], [8.609, 9.102, 3.168], [9.193, 5.925, 6.474], [10.916, 12.157, 10.293], [7.454, 3.096, 14.064], [3.457, 3.476, 9.485], [10.958, 9.442, 9.32], [11.859, 3.245, 5.63], [12.714, 0.823, 2.266], [11.475, 6.487, 8.376], [4.264, 0.957, 6.775], [8.085, 1.496, 9.363], [11.759, 10.674, 4.302], [1.076, 14.444, 14.323], [12.283, 6.932, 3.704], [13.555, 12.301, 10.892], [5.348, 5.664, 7.98], [10.076, 14.96, 12.022], [8.262, 13.306, 8.008], [0.556, 8.968, 4.144], [8.866, 10.831, 6.92], [5.492, 14.564, 4.787], [9.71, 14.38, 3.996], [12.945, 0.375, 8.849], [5.597, 3.625, 11.695], [6.407, 8.349, 1.218], [1.631, 9.699, 10.993], [6.959, 7.093, 12.347], [8.278, 2.141, 6.641], [1.782, 0.818, 1.515], [11.611, 3.722, 1.171], [8.975, 2.403, 3.423], [1.838, 13.991, 9.176], [6.299, 0.084, 12.301], [8.614, 7.944, 14.344], [12.249, 10.174, 1.635], [9.835, 4.19, 13.371], [4.257, 8.607, 3.335], [14.393, 4.358, 9.207], [5.034, 11.828, 9.297], [4.302, 12.768, 1.576], [6.889, 5.952, 4.615], [11.715, 14.138, 5.961], [4.391, 0.668, 14.327], [7.393, 11.546, 3.468], [2.042, 5.749, 6.531], [1.89, 1.24, 10.778], [4.446, 7.276, 10.113], [9.31, 10.922, 13.992], [14.622, 11.744, 7.341], [1.453, 3.553, 13.242], [9.197, 0.304, 14.814], [8.271, 4.956, 2.45]]}}, "structure_relaxed_by_dft": {"cubic_cell_side_angstrom": 15.24, "positions_angstrom": {"Ge": [[13.061, 1.114, 5.004], [2.401, 10.868, 3.066], [3.572, 9.627, 9.261], [14.456, 11.326, 4.875], [15.223, 14.588, 7.578], [14.707, 2.022, 10.345], [14.814, 4.47, 6.548], [7.908, 14.849, 6.001], [13.03, 8.641, 11.04], [4.078, 3.212, 13.834], [2.651, 12.474, 14.85], [14.462, 12.008, 1.305], [14.786, 2.323, 1.139], [7.871, 6.93, 8.58], [1.741, 5.822, 9.663], [5.964, 12.662, 12.918], [11.068, 2.124, 11.795], [12.884, 4.417, 3.447], [5.462, 10.432, 4.836]], "Te": [[1.545, 6.176, 12.417], [10.599, 13.064, 0.554], [15.128, 8.381, 9.383], [3.425, 12.276, 12.337], [4.206, 8.226, 14.475], [11.68, 6.455, 0.709], [4.671, 4.384, 0.88], [5.676, 3.492, 5.717], [7.494, 0.656, 2.016], [13.651, 7.015, 6.375], [6.744, 12.039, 0.078], [0.391, 1.137, 5.678], [3.45, 11.788, 5.932], [2.843, 6.419, 0.796], [10.76, 3.206, 9.464], [13.601, 13.784, 14.825], [9.101, 5.811, 10.756], [0.165, 13.269, 3.378], [2.533, 9.293, 6.842], [3.344, 4.442, 4.417], [7.127, 11.237, 11.073], [0.207, 3.859, 3.262], [12.495, 6.354, 12.202], [1.157, 10.423, 0.395], [6.701, 9.335, 6.905], [5.514, 0.206, 9.708], [14.14, 6.6, 14.385], [13.541, 2.227, 12.685], [13.709, 10.268, 12.952], [8.677, 9.48, 3.036], [9.332, 6.067, 6.503], [10.977, 12.145, 10.554], [7.633, 3.18, 14.228], [3.655, 3.637, 9.471], [11.119, 9.464, 9.443], [11.959, 3.405, 5.677], [12.786, 0.806, 2.418], [11.71, 6.389, 8.289], [4.366, 1.083, 6.917], [8.126, 1.652, 9.53], [11.896, 11.054, 4.314], [1.074, 14.681, 14.466], [12.446, 6.953, 3.507], [13.65, 12.308, 11.071], [5.379, 5.807, 8.121], [10.136, 14.964, 11.998], [8.49, 13.339, 8.09], [0.492, 9.171, 4.197], [8.972, 10.916, 6.862], [5.475, 14.697, 4.967], [9.764, 14.473, 4.163], [13.274, 0.219, 9.105], [5.785, 3.766, 11.93], [6.399, 8.519, 1.205], [1.633, 9.819, 11.078], [7.333, 7.404, 12.398], [8.329, 2.106, 6.786], [1.822, 0.811, 1.516], [11.745, 3.58, 1.254], [8.971, 2.439, 3.524], [2.061, 14.301, 9.119], [6.478, 0.022, 12.463], [8.689, 8.162, 14.616], [12.502, 10.304, 1.743], [10.101, 3.997, 13.462], [4.225, 8.666, 3.349], [14.491, 4.462, 9.361], [5.031, 11.855, 9.368], [4.249, 12.988, 1.524], [6.956, 6.086, 4.688], [11.653, 14.535, 6.26], [4.437, 0.659, 14.4], [7.233, 11.781, 3.474], [2.038, 5.702, 6.463], [2.032, 1.34, 10.798], [4.547, 7.413, 10.269], [9.284, 11.257, 14.073], [14.907, 11.982, 7.364], [1.522, 3.577, 13.336], [9.273, 0.171, 14.986], [8.275, 4.979, 2.532]]}}, "run_times": ["melt and quench on a learned NEP in LAMMPS, and an anneal on PET-MAD-S 1.6, 6 runs (100 atoms): 616 to 664 s each on 4 vCPUs (Intel Xeon).", "r²SCAN+rVV10 relaxation in VASP, 6 runs (100 atoms): 676 to 3,062 s each on 16 vCPUs (AMD EPYC, Intel Xeon).", "r²SCAN response to a field in VASP, with no result, 3 runs: 84 to 164 s each on 16 vCPUs (AMD EPYC, Intel Xeon).", "r²SCAN+rVV10 elastic constants in VASP, 6 runs (100 atoms): 1,076 to 1,647 s each on 16 vCPUs (AMD EPYC, Intel Xeon).", "HSE06 levels in VASP, 4 runs (100 atoms): 221 to 251 s each on 16 vCPUs (Intel Xeon).", "r²SCAN optical spectrum in VASP, 4 runs (100 atoms): 482 to 752 s each on 16 vCPUs (AMD EPYC, Intel Xeon).", "r²SCAN response to a field in VASP (100 atoms): 3,636 s on 16 vCPUs (AMD EPYC).", "r²SCAN+rVV10 force constants in VASP (100 atoms): 693 s on 16 vCPUs (Intel Xeon)."]}